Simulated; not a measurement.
{"formula": "C26H28CoF2N4O10", "space_group": "P-1", "property": "magnetic ground state among collinear orders", "method": {"name": "r²SCAN+rVV10", "program": "dft", "known_error": "On insulators without a U in our tests, it told rightly whether a magnet has a net moment or is an antiferromagnet in 124 of 135, missed measured ordered moments by 0.4 μB on average, and gave an order to 9 of 22 that really have none. Its competing phases and elements may have used any of our builds. Put on one zero, their energies agreed within 0.13 meV per atom in nine of ten, but about one magnetic run in fifty ended in another state."}, "notes": ["The moments are spins alone, and a site's is that within a sphere whose radius is about 0.4 of its atom's shortest bond.", "A label such as N1 counts that element's sites, in the structure's order.", "Without a U, the gap in r²SCAN+rVV10 of a compound with moments on an open d shell can be several times too narrow."], "caution": "Some of these results are doubtful; see the notes after them.", "structure": {"cell": {"a": 7.164, "b": 7.157, "c": 14.401, "alpha": 81.41, "beta": 77.01, "gamma": 63.77}, "sites": [["N", "2i", 0.0585, 0.9406, 0.1411], ["N", "2i", 0.4489, 0.9439, 0.6278], ["H", "2i", 0.0324, 0.3395, 0.9369], ["H", "2i", 0.1366, 0.9198, 0.4003], ["H", "2i", 0.1371, 0.5846, 0.8614], ["H", "2i", 0.1495, 0.5085, 0.5241], ["H", "2i", 0.1876, 0.2624, 0.0071], ["H", "2i", 0.2445, 0.0235, 0.8029], ["H", "2i", 0.3013, 0.6174, 0.9982], ["H", "2i", 0.3688, 0.898, 0.0972], ["H", "2i", 0.4333, 0.8826, 0.2613], ["H", "2i", 0.4034, 0.7281, 0.9077], ["H", "2i", 0.4595, 0.5336, 0.7426], ["H", "2i", 0.4699, 0.4939, 0.5741], ["H", "2i", 0.4276, 0.0746, 0.428], ["H", "2i", 0.484, 0.8634, 0.6905], ["Co", "1a", 0, 0, 0], ["C", "2i", 0.0281, 0.4462, 0.3343], ["C", "2i", 0.0393, 0.425, 0.2383], ["C", "2i", 0.0765, 0.048, 0.6907], ["C", "2i", 0.1175, 0.9235, 0.3273], ["C", "2i", 0.0982, 0.0417, 0.7848], ["C", "2i", 0.1421, 0.5644, 0.7877], ["C", "2i", 0.1507, 0.5256, 0.5973], ["C", "2i", 0.233, 0.3863, 0.1638], ["C", "2i", 0.2452, 0.9131, 0.159], ["C", "2i", 0.253, 0.0278, 0.6086], ["C", "2i", 0.2804, 0.9039, 0.2506], ["C", "2i", 0.323, 0.5367, 0.7209], ["C", "2i", 0.3272, 0.5167, 0.6259], ["O", "2i", 0.1446, 0.2113, 0.96], ["O", "2i", 0.2036, 0.4447, 0.0781], ["O", "2i", 0.2121, 0.0911, 0.5274], ["O", "2i", 0.285, 0.7498, 0.9631], ["O", "2i", 0.4124, 0.2957, 0.1867], ["F", "2i", 0.1948, 0.4467, 0.3627]], "relaxed_in": "r²SCAN+rVV10", "starting_structure": "a measured one from the Crystallography Open Database"}, "values": {"magnetic_order": "ferromagnetic", "kind_of_order_is_decided_in_this_method": false, "net_moment_μB_per_formula_unit": 3.0, "magnetisation_T": 0.054, "site_moments_μB": {"N1": 0.03, "Co": 2.59}}, "ground_state": {"method": "r²SCAN+rVV10", "program": "dft", "energy_above_hull_meV_per_atom": 189}, "notes_on_the_results": {"notes": ["Its volume ends 6% smaller than in the measured structure from which it began. The calculation leaves out thermal and zero-point expansion.", "The magnetic order is undecided, since the lowest states are too close to rank with confidence. One of them has opposed spins and no net moment, and the values are for another. The spins lie 7.2 Å or more apart and hardly couple, so they would be paramagnetic at all but the lowest temperatures.", "This is the lowest state found from nine collinear starts. With the full k-points, and relaxed only where that promised a gain, the best other state, in which the share of Co–Co pairs that are opposed is half at 7.16 Å and all at 14.40 Å, lies within 0.1 meV per Co of it.", "Other spin states of Co were relaxed from the one that is given, of a net 3 μB per Co, with any net moment held. They kept its symmetry, so another distortion could lower them. The state of 1 μB lies 276 meV per Co higher."]}}